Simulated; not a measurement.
{"formula": "Ti2NiPtSn2", "space_group": "Pm", "property": "band gap", "method": {"name": "HSE06, without phonons or spin–orbit coupling, but for the values that name the coupling", "program": "dft", "known_error": "In our tests on eight compounds of Cr, Fe, Co or Ni without moments, HSE06's gap was always wider than the measured one, by 0.5 to 2.3 eV, about as much as it lay above plain r²SCAN's."}, "notes": ["The change that spin–orbit coupling makes to the gap is from HSE06 made self-consistent with it.", "Coordinates of k are in the reciprocal axes of the conventional cell."], "values": {"band_gap_eV": 0.62, "gap_type": "indirect", "valence_top_at": "Γ", "conduction_bottom_at": "zone-boundary point k = (0.5, 0.5, −0.5)", "least_direct_gap_eV": 0.8, "least_direct_gap_at": "Γ", "band_gap_with_spin_orbit_eV": 0.56, "least_direct_gap_with_spin_orbit_eV": 0.74}, "structure": {"cell": {"a": 7.426, "b": 4.276, "c": 14.199, "beta": 99.83}, "sites": [["Ti", "1a", 0, 0, 0], ["Ti", "1a", 0.2443, 0, 0.7514], ["Ti", "1a", 0.4924, 0, 0.502], ["Ti", "1a", 0.7455, 0, 0.2429], ["Ti", "1b", 0.0009, 0.5, 0.5023], ["Ti", "1b", 0.2437, 0.5, 0.2429], ["Ti", "1b", 0.4983, 0.5, 0.0023], ["Ti", "1b", 0.7536, 0.5, 0.7538], ["Ni", "1a", 0.1845, 0, 0.5647], ["Ni", "1a", 0.6855, 0, 0.0619], ["Ni", "1a", 0.9387, 0, 0.8153], ["Ni", "1b", 0.1849, 0.5, 0.0607], ["Pt", "1a", 0.431, 0, 0.3083], ["Pt", "1b", 0.4354, 0.5, 0.8145], ["Pt", "1b", 0.6852, 0.5, 0.5655], ["Pt", "1b", 0.9346, 0.5, 0.3087], ["Sn", "1a", 0.1232, 0, 0.3817], ["Sn", "1a", 0.3694, 0, 0.1159], ["Sn", "1a", 0.6367, 0, 0.88], ["Sn", "1a", 0.8852, 0, 0.6315], ["Sn", "1b", 0.1141, 0.5, 0.878], ["Sn", "1b", 0.36, 0.5, 0.6233], ["Sn", "1b", 0.622, 0.5, 0.3751], ["Sn", "1b", 0.8705, 0.5, 0.1159]], "relaxed_in": "r²SCAN", "starting_structure": "a calculated one from the Open Quantum Materials Database"}, "ground_state": {"method": "r²SCAN", "program": "dft", "energy_above_hull_meV_per_atom": 16, "band_gap_eV": 0.47, "band_gap_with_spin_orbit_eV": 0.39, "magnetic_order": "none"}, "run_times": {"this_property": ["HSE06 single point with band energies (24 atoms, 40 k-points, bands at 3 k-points): 84 s on 32 vCPUs (AMD EPYC).", "HSE06 single point with band energies (24 atoms, 8 k-points, bands at 1 k-point): 36 s on 16 vCPUs (AMD EPYC).", "HSE06+SOC single point with band energies (24 atoms, 8 k-points, bands at 1 k-point): 2.5 min on 32 vCPUs (AMD EPYC).", "Together these used 2.2 vCPU-hours."]}}